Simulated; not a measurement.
{"formula": "Cu2V2O7", "space_group": "C2/m", "property": "electric field gradients and quadrupole couplings", "method": {"name": "r²SCAN+U (U = 3 eV on Cu and 1 eV on V)", "program": "dft", "known_error": "In our tests on 74 crystals, none a known magnet or with a U, 83 quadrupole couplings lay typically 10% from the measured ones, but small ones can be far off, and in four salts with nearly degenerate d orbitals Fe's Mössbauer splittings were mostly 1.6 to 3 times too large."}, "notes": ["The gradients are for atoms at rest. Vzz is the tensor's principal value of largest size. A coupling is the size of eQVzz/h, for the isotope's tabulated quadrupole moment Q (Stone, IAEA, INDC(NDS)-0833, 2021). A site's number counts its element's sites in the structure's order.", "The gradients are those of the magnetic state, whose order, uneven filling of the orbitals or slight distortion can give a site a gradient or an asymmetry that the structure's symmetry forbids. Where it makes a site's atoms differ, the largest is given. An NQR line leaves out the hyperfine field of that order, which would split it.", "The remaining notes are on the crystal's structure and ground state.", "In our tests on ten oxides and oxychlorides of divalent Cu, the gap in r²SCAN with a U missed measured ones by 0.4 eV on average, and was from 1.0 too narrow to 0.4 too wide.", "r²SCAN+U can choose the wrong magnetic order, or give one to a crystal that really has none."], "caution": "Some of these results are doubtful; see the notes after them.", "structure": {"cell": {"a": 7.472, "b": 8.193, "c": 5.094, "beta": 112.57}, "sites": [["Cu", "4g", 0, 0.3207, 0], ["V", "4i", 0.2032, 0, 0.4089], ["O", "2c", 0, 0, 0.5], ["O", "4i", 0.4051, 0, 0.7311], ["O", "8j", 0.1938, 0.1671, 0.2154]], "relaxed_in": "r²SCAN+U (U = 3 eV on Cu and 1 eV on V)", "starting_structure": "a calculated one from the Alexandria database"}, "values": {"sites": {"Cu": {"Vzz_1e21_V_per_m2": -15.8, "asymmetry": 0.04, "Vzz_axis": "at 75° to its shortest bond (to O)", "isotope": "63Cu", "quadrupole_coupling_size_MHz": 84.1, "highest_NQR_line_MHz": 42.1}, "V": {"Vzz_1e21_V_per_m2": 4.98, "asymmetry": 0.18, "isotope": "51V", "quadrupole_coupling_size_MHz": 6.27, "highest_NQR_line_MHz": 1.34}, "O1": {"Vzz_1e21_V_per_m2": 4.56, "asymmetry": 0.17, "isotope": "17O", "quadrupole_coupling_size_MHz": 2.82, "highest_NQR_line_MHz": 0.842}, "O2": {"Vzz_1e21_V_per_m2": -4.34, "asymmetry": 0.48, "isotope": "17O", "quadrupole_coupling_size_MHz": 2.69, "highest_NQR_line_MHz": 0.775}, "O3": {"Vzz_1e21_V_per_m2": 4.83, "asymmetry": 0.98, "isotope": "17O", "quadrupole_coupling_size_MHz": 2.99, "highest_NQR_line_MHz": 0.794}}}, "ground_state": {"method": "r²SCAN+U", "program": "dft", "energy_above_hull_meV_per_atom": 16, "magnetic_order": "antiferromagnetic"}, "notes_on_the_results": {"notes": ["By Löwdin's projections, Cu's d orbitals hold 9.22 electrons, and dxy + dx²−y² − (dxz + dyz)/2 − dz² is −0.68, with z along the axis of Vzz. These counts move charge from anions to cations, so they compare only between sites with like neighbours, and to about 0.03 electron. A positive imbalance makes Vzz more positive, but uneven p orbitals, which aren't counted, often outweigh it.", "Where the asymmetry is near 1, Vzz's sign and axis say little.", "The remaining notes are on the crystal's structure and ground state.", "The crystal lies 16 meV per atom above another structure of this formula, a measured one (COD 9009357) in space group C2/c.", "In rougher runs, whose k-points may differ, another magnetic order lies only 2.4 meV per Cu above the one that is given, and has a gap in r²SCAN+U that is about 0.3 eV narrower.", "The electrons with a U may settle in several states, and this is the lowest that a search found in this cell."]}, "run_times": {"this_property": ["r²SCAN+U single point with electric field gradients (11 atoms, 288 k-points, spin-polarised): 40 s on 16 vCPUs (Intel Xeon).", "r²SCAN+U single point (11 atoms, 288 k-points, spin-polarised): 22 s on 16 vCPUs (AMD EPYC).", "Together these used 17 vCPU-minutes."]}}